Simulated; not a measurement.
{"formula": "La2MgNi2", "space_group": "Immm", "property": "orbital make-up of the electronic states", "method": {"name": "r²SCAN, with Löwdin's projections of the states", "program": "our DFT code", "known_error": "In our tests on 61 crystals, our DFT code and VASP agreed within 0.05 eV on a centre and 1 point on a share nine times in ten, but another choice of orbitals often changes a share by 10 to 60% of itself, and typically moves a centre by 0.1 eV, or by 0.3 for an early metal's d and 0.7 for a metal's p."}, "notes": ["Our DFT code projects the states on free atoms' orbitals, made orthogonal by Löwdin's method, and our own script averages over energy, so counts and shares are approximate.", "A shell's centre is the mean energy of the middle 80% of its filled states, over all its element's atoms, and its marks are the means around their 10% and 90% points. Its count includes its share of the bonds, so a formally empty shell has one too.", "Energies are from the Fermi level, and states are counted down to −12 eV, or −17 for La 5d. A shell may have gaps between its marks, so its centre is a mean and needn't be a level. Weight in a distant band can pull a mark far out, and the centre too.", "Densities of states are of both spins, and are converged to about 5%, except beside narrow peaks and in dips. Those at the Fermi level are averaged over about 0.1 eV, so beside a steep edge they take in its tail.", "The rest of the states lies in shells that aren't named, such as most elements' outer s, or in no orbital, as between the atoms. Most metals' empty p shells aren't projected on, so their neighbours' counts and shares take in part of that weight.", "The d shell of La is wide enough to take in part of the neighbours' states, so its weight in the filled states and at the Fermi level can be too high.", "The f shell of La is empty in the free atom, so its count is mixed in from other states, and its weight in the filled states and at the Fermi level depends much on the projection."], "caution": "The crystal's structure or ground state is in some doubt; see the notes after the results.", "structure": {"cell": {"a": 4.466, "b": 5.906, "c": 8.468}, "sites": [["La", "4i", 0, 0, 0.2936], ["Mg", "2b", 0, 0.5, 0.5], ["Ni", "4g", 0, 0.2908, 0]], "relaxed_in": "r²SCAN", "starting_structure": "a calculated one from the Alexandria database"}, "values": {"filled_shells": {"La 5d": {"electrons_per_atom": 2.6, "centre_eV": -1.9, "lower_mark_eV": -3.7, "upper_mark_eV": -0.3}, "La 4f": {"electrons_per_atom": 0.2, "centre_eV": -1.45, "lower_mark_eV": -2.6, "upper_mark_eV": -0.2}, "Ni 3d": {"electrons_per_atom": 8.9, "centre_eV": -1.76, "lower_mark_eV": -2.4, "upper_mark_eV": -1.0}}, "states_at_the_fermi_level_per_eV_per_atom": 0.85, "mean_states_per_eV_per_atom_in_ranges_from_the_fermi_level": {"−1.5 to 0 eV": 1.13, "−0.3 to 0 eV": 0.76, "0 to 0.3 eV": 0.91, "0 to 1.5 eV": 1.03}, "shares_at_the_fermi_level_percent": {"La 5d": 51, "Ni 3d": 25, "La 4f": 5, "the rest": 19}, "states_at_the_fermi_level_per_eV_per_atom_of_its_element": {"La 5d": 1.08, "La 4f": 0.099, "Ni 3d": 0.54}}, "ground_state": {"method": "r²SCAN", "program": "our DFT code", "energy_above_hull_meV_per_atom": 52, "magnetic_order": "ferromagnetic", "kind_of_order_is_decided_in_this_method": false}, "notes_on_the_results": {"notes": ["Within 1.5 eV of the Fermi level the density of states, per eV and atom and averaged over about 0.1 eV, is highest (2.80) at −1.35 eV. It stays above half of that from −2.53 to −1.18 eV, which reaches beyond those 1.5 eV. Within 1.5 eV of the Fermi level it is lowest (0.52) at −0.95 eV.", "The remaining notes are on the crystal's structure and ground state.", "The crystal lies 52 meV per atom above another structure of this formula, one from the Materials Project in space group P4/mbm.", "The magnetic order is undecided, since the lowest states are too close to rank with confidence. DFT often gives a metal weak moments that the real one lacks, so this one's may not be real."]}, "run_times": {"this_property": ["Our DFT code, r²SCAN single point with density of states, 2 runs (5 atoms, 18×18×18 k-mesh for the density of states, spin-polarised): 1.8 min (10×10×10 k-mesh) and 4.1 min (15×15×15 k-mesh) on 16 vCPUs (Intel Xeon)."]}}